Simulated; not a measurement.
{"formula": "NaCu2SbCl6", "space_group": "R-3", "property": "orbital make-up of the electronic states", "method": {"name": "r²SCAN+rVV10, with Löwdin's projections of the states", "program": "our DFT code", "known_error": "In our tests on 61 crystals, our DFT code and VASP agreed within 0.05 eV on a centre and 1 point on a share nine times in ten, but another choice of orbitals often changes a share by 10 to 60% of itself, and typically moves a centre by 0.1 eV, or by 0.3 for an early metal's d and 0.7 for a metal's p."}, "notes": ["Our DFT code projects the states on free atoms' orbitals, made orthogonal by Löwdin's method, and our own script averages over energy, so counts and shares are approximate.", "A shell's centre is the mean energy of the middle 80% of its filled states, over all its element's atoms, and its marks are the means around their 10% and 90% points. Its count includes its share of the bonds, so a formally empty shell has one too.", "Energies are from the valence-band top, and states are counted down to −12 eV, or −17 for Sb 5s, Sb 5p and Cl 3p. A shell may have gaps between its marks, so its centre is a mean and needn't be a level. Weight in a distant band can pull a mark far out, and the centre too.", "The shares of the highest filled and the lowest empty state are means over any states that are degenerate with them. Those within 0.3 eV can differ, since a flatter band nearby can outweigh that state.", "The rest of the states lies in shells that aren't named, such as most elements' outer s, or in no orbital, as between the atoms. Most metals' empty p shells aren't projected on, so their neighbours' counts and shares take in part of that weight.", "These states are calculated without spin–orbit coupling, which would split Sb 5p.", "The remaining notes are on the crystal's structure and ground state.", "r²SCAN binds monovalent Cu in halides too weakly against divalent Cu and the metal, by 0.3 to 0.5 eV for each Cu atom in our tests against measurement. So it makes the real CuCl, CuBr and CuI unstable, and halides with less Cu too stable.", "r²SCAN+rVV10 puts Cu's and Ag's filled d levels too high, so such a compound's gap is typically 1 to 2 eV too narrow, and can close.", "With spin–orbit coupling a gap in r²SCAN+rVV10 is usually too narrow, so it needn't be nearer the real one than the gap without."], "values": {"filled_shells": {"Cu 3d": {"electrons_per_atom": 9.8, "centre_eV": -0.65, "lower_mark_eV": -2.6, "upper_mark_eV": -0.2}, "Sb 5s": {"electrons_per_atom": 2.0, "centre_eV": -8.31, "lower_mark_eV": -12.5, "upper_mark_eV": -1.8}, "Sb 5p": {"electrons_per_atom": 1.9, "centre_eV": null, "lower_mark_eV": null, "upper_mark_eV": -2.5}, "Cl 3p": {"electrons_per_atom": 5.5, "centre_eV": -3.93, "lower_mark_eV": -5.5, "upper_mark_eV": -2.0}}, "shares_within_0.3_eV_of_the_valence_band_top_percent": {"Cu 3d": 76, "Cl 3p": 20, "Sb 5s": 1, "Sb 5p": 1, "the rest": 2}, "shares_within_0.3_eV_of_the_conduction_band_bottom_percent": {"Sb 5p": 57, "Cl 3p": 20, "Cu 3d": 1, "the rest": 22}, "shares_of_the_highest_filled_state_percent": {"Cu 3d": 68, "Cl 3p": 27, "Sb 5s": 4, "the rest": 2}, "shares_of_the_lowest_empty_state_percent": {"Sb 5p": 55, "Cl 3p": 17, "the rest": 28}}, "structure": {"cell": {"a": 6.675, "c": 18.459}, "sites": [["Na", "3a", 0, 0, 0], ["Cu", "6c", 0, 0, 0.2459], ["Sb", "3b", 0, 0, 0.5], ["Cl", "18f", 0.0012, 0.3385, 0.0846]], "relaxed_in": "r²SCAN+rVV10", "starting_structure": "a calculated one from the Alexandria database"}, "ground_state": {"method": "r²SCAN+rVV10", "program": "our DFT code", "energy_above_hull_meV_per_atom": 54, "magnetic_order": "none"}, "notes_on_the_results": {"notes": ["Part of Sb 5p lies far down, among the s bands, which pull its lower mark down to −15.8 eV, and can pull its centre too, which comes out at −6.38 eV, so neither is given as a value."]}, "run_times": {"this_property": ["Our DFT code, r²SCAN+rVV10 single point with density of states (10 atoms, 5×5×5 k-mesh, 10×10×10 k-mesh for the density of states): 29 s on 16 vCPUs (Intel Xeon)."]}}